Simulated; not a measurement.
{"formula": "NbCrMn4", "space_group": "F-43m", "property": "electric field gradients and quadrupole couplings", "method": {"name": "r²SCAN", "program": "dft", "known_error": "In our tests on 74 crystals, none a known magnet or with a U, 83 quadrupole couplings lay typically 10% from the measured ones, but small ones can be far off, and in four salts with nearly degenerate d orbitals Fe's Mössbauer splittings were mostly 1.6 to 3 times too large."}, "notes": ["The gradients are for atoms at rest. Vzz is the tensor's principal value of largest size. A coupling is the size of eQVzz/h, for the isotope's tabulated quadrupole moment Q (Stone, IAEA, INDC(NDS)-0833, 2021).", "The gradients are those of the magnetic state, whose order, uneven filling of the orbitals or slight distortion can give a site a gradient or an asymmetry that the structure's symmetry forbids. Where it makes a site's atoms differ, the largest is given. An NQR line leaves out the hyperfine field of that order, which would split it.", "The remaining notes are on the crystal's structure and ground state.", "r²SCAN puts the magnetic metals Cr, Fe and Co too low in energy beside many of their compounds, so one that has been made can seem unstable, most of all where that element is among its competing phases.", "r²SCAN can give a metal moments that are too large, or that the real one lacks, and can choose the wrong order."], "caution": "Some of these results are doubtful; see the notes after them.", "structure": {"cell": {"a": 6.964}, "sites": [["Nb", "4a", 0, 0, 0], ["Cr", "4c", 0.25, 0.25, 0.25], ["Mn", "16e", 0.6241, 0.6241, 0.6241]], "relaxed_in": "r²SCAN", "starting_structure": "a calculated one from the Alexandria database"}, "values": {"sites": {"Nb": {"Vzz_1e21_V_per_m2": -0.9, "asymmetry": 0.0, "isotope": "93Nb", "quadrupole_coupling_size_MHz": 6.94, "highest_NQR_line_MHz": 1.16}, "Cr": {"Vzz_1e21_V_per_m2": 0.17, "asymmetry": 0.0, "isotope": "53Cr", "quadrupole_coupling_size_MHz": 0.62, "highest_NQR_line_MHz": 0.31}, "Mn": {"Vzz_1e21_V_per_m2": -2.37, "asymmetry": 0.85, "Vzz_axis": "at 45° to its shortest bond (to Mn)", "isotope": "55Mn", "quadrupole_coupling_size_MHz": 18.9, "highest_NQR_line_MHz": 5.13}}}, "ground_state": {"method": "r²SCAN", "program": "dft", "energy_above_hull_meV_per_atom": 145, "magnetic_order": "antiferromagnetic"}, "notes_on_the_results": {"notes": ["By Löwdin's projections, Mn's d orbitals hold 5.79 electrons, and dxy + dx²−y² − (dxz + dyz)/2 − dz² is −0.09, with z along the axis of Vzz. These counts move charge from anions to cations, so they compare only between sites with like neighbours, and to about 0.03 electron. A positive imbalance makes Vzz more positive, but uneven p orbitals, which aren't counted, often outweigh it.", "At Nb and Cr, a coarser mesh of k-points may change the gradient by up to a quarter, or by 0.04 × 10²¹ V/m² where it is small.", "Where the asymmetry is near 1, Vzz's sign and axis say little.", "The remaining notes are on the crystal's structure and ground state.", "In its magnetic order, a distortion shifts atoms by up to 0.05 Å, which is averaged out in the structure that is given."]}, "run_times": {"this_property": ["r²SCAN single point with electric field gradients, 2 runs (12 atoms, spin-polarised): 29 s (490 k-points) and 45 s (1,134 k-points) on 16 vCPUs (AMD EPYC).", "r²SCAN single point (12 atoms, 490 k-points, spin-polarised): 29 s on 16 vCPUs (AMD EPYC).", "Together these used 27 vCPU-minutes."]}}